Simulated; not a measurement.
{"formula": "Sn5TeSe4", "space_group": "I4", "property": "orbital make-up of the electronic states", "method": {"name": "r²SCAN+rVV10, with Löwdin's projections of the states", "program": "our DFT code", "known_error": "In our tests on 61 crystals, our DFT code and VASP agreed within 0.05 eV on a centre and 1 point on a share nine times in ten, but another choice of orbitals often changes a share by 10 to 60% of itself, and typically moves a centre by 0.1 eV, or by 0.3 for an early metal's d and 0.7 for a metal's p."}, "notes": ["Our DFT code projects the states on free atoms' orbitals, made orthogonal by Löwdin's method, and our own script averages over energy, so counts and shares are approximate.", "A shell's centre is the mean energy of the middle 80% of its filled states, over all its element's atoms, and its marks are the means around their 10% and 90% points. Its count includes its share of the bonds, so a formally empty shell has one too.", "Energies are from the valence-band top, and states are counted down to −17 eV. A shell may have gaps between its marks, so its centre is a mean and needn't be a level. Weight in a distant band can pull a mark far out, and the centre too.", "The shares of the highest filled and the lowest empty state are means over any states that are degenerate with them. Those within 0.3 eV can differ, since a flatter band nearby can outweigh that state.", "The rest of the states lies in shells that aren't named, such as most elements' outer s, or in no orbital, as between the atoms.", "These states are calculated without spin–orbit coupling, which would split Se 4p, Sn 5p and Te 5p, and could mix or swap the make-up of the band edges.", "The remaining notes are on the crystal's structure and ground state.", "The ground state's two gaps alone don't show whether spin–orbit coupling has inverted the bands.", "With spin–orbit coupling a gap in r²SCAN+rVV10 is usually too narrow, unless the bands are inverted, so it needn't be nearer the real one than the gap without."], "caution": "The crystal's structure or ground state is in some doubt; see the notes after the results.", "values": {"filled_shells": {"Sn 5s": {"electrons_per_atom": 1.9, "centre_eV": -6.24, "lower_mark_eV": -9.1, "upper_mark_eV": -1.1}, "Sn 5p": {"electrons_per_atom": 1.8, "centre_eV": null, "lower_mark_eV": null, "upper_mark_eV": -1.3}, "Te 5s": {"electrons_per_atom": 1.8, "centre_eV": -11.68, "lower_mark_eV": -12.0, "upper_mark_eV": -7.4}, "Te 5p": {"electrons_per_atom": 4.3, "centre_eV": -3.21, "lower_mark_eV": -7.0, "upper_mark_eV": -0.9}, "Se 4p": {"electrons_per_atom": 4.5, "centre_eV": -3.39, "lower_mark_eV": -6.7, "upper_mark_eV": -1.3}}, "shares_within_0.3_eV_of_the_valence_band_top_percent": {"Se 4p": 30, "Sn 5s": 26, "Sn 5p": 24, "Te 5p": 14, "Te 5s": 1, "the rest": 5}, "shares_within_0.3_eV_of_the_conduction_band_bottom_percent": {"Sn 5p": 67, "Se 4p": 10, "Sn 5s": 4, "Te 5p": 2, "Te 5s": 1, "the rest": 15}, "shares_of_the_highest_filled_state_percent": {"Sn 5p": 40, "Se 4p": 23, "Sn 5s": 20, "Te 5p": 5, "Te 5s": 2, "the rest": 11}, "shares_of_the_lowest_empty_state_percent": {"Sn 5p": 65, "Se 4p": 9, "Sn 5s": 5, "Te 5p": 3, "Te 5s": 2, "the rest": 15}}, "structure": {"cell": {"a": 9.589, "c": 6.144}, "sites": [["Sn", "2a", 0, 0, 0], ["Sn", "8c", 0.1083, 0.3071, 0.5275], ["Te", "2a", 0, 0, 0.489], ["Se", "8c", 0.1074, 0.2948, 0.9859]], "relaxed_in": "r²SCAN+rVV10", "starting_structure": "a calculated one from the Alexandria database"}, "ground_state": {"method": "r²SCAN+rVV10", "program": "our DFT code", "energy_above_hull_meV_per_atom": 44, "magnetic_order": "none"}, "notes_on_the_results": {"notes": ["Part of Sn 5p lies far down, among the s bands, which pull its lower mark down to −12.2 eV, and can pull its centre too, which comes out at −4.25 eV, so neither is given as a value.", "The remaining notes are on the crystal's structure and ground state.", "In r²SCAN+rVV10, a gap as narrow as this crystal's is often half the real one, or less."]}, "run_times": {"this_property": ["Our DFT code, r²SCAN+rVV10 single point with density of states (10 atoms, 6×6×6 k-mesh, 11×11×11 k-mesh for the density of states): 56 s on 16 vCPUs (AMD EPYC)."]}}